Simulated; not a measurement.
{"formula": "Fe2CoGe", "space_group": "F-43m", "property": "dilute substitutional solute", "of": {"solute": "P"}, "method": {"name": "r²SCAN supercell, relaxed in a fixed cell and corrected for its strain", "program": "dft", "known_error": "In pure non-magnetic metals, plain r²SCAN missed 22 measured heats of solution by 0.13 eV on average and up to 0.5, 32 changes of volume by 0.6 Å³ and up to 3.8, with transition metals' the worst, and 18 bindings with a vacancy by 0.07 eV and up to 0.2, and all three heats at saturation were 0.3 to 0.7 eV too high; no compound was checked; no magnet was checked in this functional."}, "notes": ["One atom of P took the place of one of Ge or Fe or Co in a ferromagnetic supercell of 64 atoms that repeats every 9.9 Å, and the atoms were relaxed in the fixed cell. Each of four unlike sites was calculated.", "An element's sites are numbered in the order in which the structure lists them.", "The remaining notes are on the crystal's structure and ground state.", "r²SCAN puts the magnetic metals Cr, Fe and Co too low in energy beside many of their compounds, so one that has been made can seem unstable, most of all where that element is among its competing phases.", "r²SCAN can give a metal moments that are too large, or that the real one lacks, and can choose the wrong order."], "values": {"replaces": "Ge", "heat_of_solution_from_its_element_eV": -0.5, "chemical_potential_of_the_replaced_atom_for_that_heat_from_its_element_eV": -0.03, "heat_of_solution_at_saturation_eV": 0.36, "change_of_volume_Å3_per_solute_atom": -4.2}, "structure": {"cell": {"a": 5.692}, "sites": [["Fe", "4a", 0, 0, 0], ["Fe", "4c", 0.25, 0.25, 0.25], ["Co", "4b", 0.5, 0.5, 0.5], ["Ge", "4d", 0.75, 0.75, 0.75]], "relaxed_in": "r²SCAN", "starting_structure": "a calculated one from the Materials Cloud three-dimensional crystals database, as copied in the data set Massive Atomic Diversity"}, "ground_state": {"method": "r²SCAN", "program": "dft", "energy_above_hull_meV_per_atom": 47, "magnetic_order": "ferromagnetic"}, "notes_on_the_results": {"notes": ["Its heat of solution on Ge is −0.50 eV, counted from black P (space group Cmce; measured enthalpies usually start from red P or else from white P, which lies higher), so dissolving it gives off heat. By these energies the host lies above a mixture of other phases, and so can't grow in equilibrium. The conditions that those would set stand in for its growth, and of them the one that favours the solute most is taken, with a chemical potential, counted from the element at 0 K, of −0.03 eV for Ge, in equilibrium with solid Fe₃Ge from the Materials Project, solid Co₂FeGe from the Materials Project and solid Fe₉Co₇ from the Materials Project. The heat would be 0.45 eV on Fe2, 1.12 eV on Co and 1.26 eV on Fe1, in the growth that favours each. At saturation the heat on Ge is 0.36 eV, with chemical potentials, counted from the elements at 0 K, of −0.85 eV for P and −0.03 eV for Ge, in equilibrium with solid Fe₃Ge from the Materials Project, solid Co₂FeGe from the Materials Project, solid FeCoP from the Materials Project and solid Fe₉Co₇ from the Materials Project. The higher the heat at saturation, the less dissolves. The host lies 47 meV per atom above its competing phases of other formulas, and is taken as level with them for the chemical potentials, which is a convention: setting them by the host and some of those phases could move a heat by many times that much.", "With the P on Ge, relaxing moves the nearest atoms: 10 Fe by between 0.08 Å inwards and 0.02 Å outwards; 4 Co by 0.06 Å inwards. The P stays on the site, and as nearest neighbours has 10 Fe at 2.38 to 2.87 Å and 4 Co at 2.40 Å. By the cell's stress and the host's bulk modulus, each atom of P would shrink the crystal by 4.2 Å³, or 37% of a mean atom's volume. The P has next to no moment. It changes the crystal's net moment by −0.25 μB.", "On Fe2 the P would change the volume by −0.4 Å³, has a moment of 0.11 μB against the host's, and has 4 Co at 2.25 to 2.35 Å, 4 Fe at 2.30 to 2.47 Å and 6 Ge at 2.87 to 3.06 Å. On Co it would change the volume by +5.9 Å³, has next to no moment, and has 10 Fe at 2.42 to 2.79 Å and 4 Ge at 2.68 Å. On Fe1 it would change the volume by +4.9 Å³, has next to no moment, and has 4 Fe at 2.41 Å, 4 Ge at 2.66 Å and 6 Co at 2.81 Å.", "No site between the atoms was calculated. Each cell was relaxed again after the P had been pushed 0.3 Å off its place, so that no symmetry could hold it. That lowered the cell's energy by 0.05 eV for the lone P on Fe2, and the results above are for that form. A lower form may still have been missed. Zero-point motion and the entropy of vibrations are left out."]}, "run_times": {"this_property": ["Choice of a supercell: 3 s on 16 vCPUs (AMD EPYC).", "r²SCAN single point (4 atoms, 3,456 k-points, spin-polarised): 16 s on 4 vCPUs (AMD EPYC).", "r²SCAN single point, 2 runs (4 atoms, 3,456 k-points, spin-polarised): 17 s each on 4 vCPUs (AMD EPYC).", "r²SCAN single point, 5 runs (64 atoms, 6×6×6 k-mesh, spin-polarised): 2.5 to 19 min each on 16 vCPUs (AMD EPYC), summing to 30 min.", "r²SCAN relaxation in a fixed cell, 13 runs (64 atoms, 3×3×3 k-mesh, spin-polarised): from 47 s (5 steps) to 6.0 min (7 steps) on 16 vCPUs (AMD EPYC), summing to 30 min.", "Together these used 16 vCPU-hours.", "Its runs, timed or not, include those on the perfect crystal, but not any shared ones behind its elements' energies and its competing phases."]}}